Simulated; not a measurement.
{"subject": "A step of wet etching: the Si–O bond of Si(OSiH₃)₃–OH, attacked in water by F⁻ with NH₄⁺, with 3 further water molecules", "context": "The cluster is a free molecule that stands for one site of SiO₂, with no lattice to hold it. The etchant is met in ammonium fluoride. Clusters and etchants are crossed systematically, so this needn't be a workable etch, and one step's rate isn't a film's etch rate.", "cluster_smiles": "[SiH3]O[Si:1](O[SiH3])(O[SiH3])[OH:2]", "etchant_smiles": "[F-:3].[NH4+]", "numbered_atoms": "1 is the centre, 2 leaves it, and 3 or an atom like it attacks. Protons on N, O, S and halogens are free to move, so the names are of the starting forms.", "total_charge": 0, "method": {"search": "A learned potential (OrbMol-v2), with a correction for the solvent that we fitted to DFT, searched at random for the complexes, intermediates and saddles, with protons passing directly or by way of the other molecules. It kept only paths on which the named etchant breaks the named bond, though a water may bind the centre too, and which leave the cluster's other bonds whole. So an attack by another of the molecules, on another bond or on a capping group may be faster. Most of that search ran on a quicker network that we taught to copy the potential, which then refined the lowest. All structures are closed shells, so no path by way of radicals, or of the solid's own electrons and holes, was searched.", "structures_and_vibrations": "B3LYP-D4 in PySCF, in a C-PCM continuum of water with SMD's radii (but at least 2 Å for metals), then converged the lowest candidates, followed each saddle downhill to both its ends by relaxations in short steps, and gave the vibrations, by differences of its forces. Its basis is def2-SVP on H to F, and def2-TZVP on heavier atoms without the main groups' f functions, with diffuse functions on N, chalcogens and halogens. Every structure, vibration and energy here is from DFT or beyond. ", "energies": "Final energies are single points by PySCF, in the def2-TZVPD basis with density fitting, in SMD's continuum of water at 25 °C, with SMD18's radii for Br and I and at least 2 Å for each metal. Elements past Kr have def2's scalar-relativistic core potentials, and there is no other relativity, no spin–orbit coupling and no counterpoise correction. The second continuum is C-PCM, with 1.2 times the van der Waals radii (1.32 Å for H, and at least 2.4 Å for metals) and no surface tensions. The values in a vacuum are on the same structures. There most ions with two or more negative charges don't bind their last electrons, which only the basis holds in. CCSD(T) is a composite estimate of its basis limit in a vacuum, with ωB97M-V's solvation energy added: Hartree–Fock in quadruple zeta, MP2's correlation extrapolated from triple and quadruple zeta (both by PySCF), and Psi4's DLPNO-CCSD(T) less its local MP2 in triple zeta, with its normal cut-offs, but for a tight one on pairs and looser ones on triples. The bases are jun-cc-pV(n+d)Z for H, B to F and Al to Cl, cc-pwCVnZ for the d block, and aug-cc-pwCVnZ less its highest diffuse shell for the heavier p block, with core potentials from Cu on. The d block's outer cores and the heavier p block's d shells are correlated, and other cores are frozen. On 14 small reactions of ours, the local approximation was 0.014 eV (0.6% of their mean size) from canonical CCSD(T) on average, and at most 0.04 eV (3%), and bound every complex a little too weakly.", "charges_and_bond_orders": "Charges, Wiberg's bond orders (both in intrinsic atomic orbitals) and frontier levels are ωB97M-V's in SMD. Atoms are numbered by their lines in that point's own structure, and angles are in degrees.", "free_energies": "A free energy adds to each method's energy the zero-point and thermal terms of a rigid rotor and harmonic oscillator, with Grimme's free-rotor entropy for soft modes, at 1 mol/L. Each state is the lowest arrangement that was found for it, with no symmetry number or entropy of conformers, so values are for one bond. Changes of conformer and of hydrogen bonds, the moves of protons away from an intermediate's centre or within the reactants' and products' complexes, and a metal's uptake of water are all taken to be fast.", "barriers_and_rates": "The barrier is the largest rise in free energy along the path, from the separate reactants, their complex, or any intermediate that is reached before that rise's top. B3LYP-D4, with estimated thermal terms, judges which minima off the path are so reached. But where such a minimum seemed deep enough to raise the barrier, and its way in lay within about 30 kJ/mol of that top, ωB97M-V at 25 °C settles it for all methods. Every method's barrier is along the path that is lowest by ωB97M-V, which needn't be its own lowest. Rates are Eyring's, with no tunnelling or recrossing. The continuum is that of pure water at 25 °C at every temperature, which is a rough stand-in for a hot or concentrated bath, and its own entropy is counted in the energy. Bringing molecules together costs a gas's entropy here, so a barrier from the separate reactants probably grows too fast with temperature, by roughly 15 kJ/mol in 100 K, and these rates give no reliable activation energy."}, "known_errors": "These calculations missed their check against measurements, in every method. On 31 measured rates of molecules in water, ωB97M-V's barriers are 13 kJ/mol (17%) off on average, which is over a hundredfold in rate. It orders 49 of 53 clearly different pairs of molecules' rates rightly, but its differences are about as far off as the measured ones are large. Against 19 etch rates of Si, Ge and their compounds, each taken as one site's barrier, it's 27 kJ/mol (30%) off, and orders only 16 of 21 clear pairs rightly, so it doesn't predict selectivities. Its 22 activation energies are 30 kJ/mol (51%) too low on average. No molecule tested an oxidation, fluoride's attack on Si, or any bond of Si or Ge but Si–O, and nothing tested HfO₂, ZrO₂, a low-k film or any III–V compound but AlN. For Si–O bonds, ωB97M-V's barriers are 13 kJ/mol (19%) too high on average for four methylsiloxanes with H₃O⁺ and OH⁻, but 30 (30%) too low against six etch rates of silica. In our own tests, three new searches in place of the one, with an earlier and less thorough way of following them up, moved 102 barriers by 4 kJ/mol (6%) on average, 13 of them by over 10, and by at most 26. Converging and vibrating the structures again in a triple-zeta basis on every atom moved 21 smaller cases' barriers by 1.2 kJ/mol (1.4%) on average, and by at most 4. The forces leave out the grid's response. Adding it, on a finer grid, moved 34 structures' free energies by 0.3 kJ/mol on average (0.4% of a typical barrier), and by at most 3.", "separate_reactants": {"about": "The zero of every level is the cluster alone at 1 mol/L, and the etchant together with its waters at 1 mol/L, each in the continuum. That leaves out the coming together of F⁻ and NH₄⁺ from a dilute bath, whose free energy is −6 kJ/mol by ωB97M-V at 1 mol/L, from three waters round each. The etchant's waters are arranged as in a further search, for forms with fewer hydrogen bonds, whose softer vibrations lower the free energy. ", "cluster": {"centre": "Si2", "centre's_charge": 1.96, "centre's_neighbours": [{"atoms": "Si2–O1", "group": "OH, which leaves", "length_ang": 1.63, "bond_order": 0.76, "charge": -0.91, "hydrogen_bonds_accepted": 0}, {"atoms": "Si2–O3", "group": "O(Si)", "length_ang": 1.622, "bond_order": 0.72, "charge": -1.02, "hydrogen_bonds_accepted": 0, "angle_from_the_leaving_atom": 111}, {"atoms": "Si2–O5", "group": "O(Si)", "length_ang": 1.616, "bond_order": 0.73, "charge": -1.02, "hydrogen_bonds_accepted": 0, "angle_from_the_leaving_atom": 106}, {"atoms": "Si2–O7", "group": "O(Si)", "length_ang": 1.622, "bond_order": 0.72, "charge": -1.02, "hydrogen_bonds_accepted": 0, "angle_from_the_leaving_atom": 111}], "highest_filled_eV": -11.045, "lowest_empty_eV": 0.694}, "etchant_with_its_waters": {"molecules": "F⁻ + NH₄⁺ + 3 H₂O", "highest_filled_eV": -11.274, "imaginary_modes_counted_as_real_per_cm": ["50i", "33i", "23i", "15i"]}}, "mechanism": "associative: the centre takes a new group, and the bond breaks afterwards", "lowest_path_found": [{"point": "the reactants' complex", "molecules": "Si₄H₁₀O₄ + F⁻ + NH₄⁺ + 3 H₂O", "free_energy_at_25_C_kJ_per_mol": {"ωB97M-V": 29.4, "PBE0-D3(BJ)": 21.5, "r²SCAN-D4": 21.3, "LC-ωPBE-D3(BJ)": 31.1, "ωB97M-V in C-PCM": 20.2}, "energy_without_thermal_terms_by_ωB97M-V_kJ_per_mol": -51.6, "centre": "Si3", "centre's_charge": 1.93, "centre's_neighbours": [{"atoms": "Si3–O8", "group": "OH, which leaves", "length_ang": 1.608, "bond_order": 0.83, "charge": -0.94, "hydrogen_bonds_accepted": 0}, {"atoms": "Si3–O2", "group": "O(Si)", "length_ang": 1.642, "bond_order": 0.68, "charge": -1.01, "hydrogen_bonds_accepted": 1, "angle_from_the_leaving_atom": 112}, {"atoms": "Si3–O4", "group": "O(Si)", "length_ang": 1.627, "bond_order": 0.72, "charge": -1.01, "hydrogen_bonds_accepted": 0, "angle_from_the_leaving_atom": 111}, {"atoms": "Si3–O6", "group": "O(Si)", "length_ang": 1.624, "bond_order": 0.72, "charge": -1.02, "hydrogen_bonds_accepted": 0, "angle_from_the_leaving_atom": 109}], "imaginary_modes_counted_as_real_per_cm": ["16i"]}, {"point": "saddle 1", "what": "Between the two ends of its descents, Si3–F9 forms.", "unstable_mode_per_cm": "137i", "that_mode_mostly_changes": ["Si3–F9"], "free_energy_at_25_C_kJ_per_mol": {"ωB97M-V": 51.6, "PBE0-D3(BJ)": 58.6, "r²SCAN-D4": 49.3, "LC-ωPBE-D3(BJ)": 60.6, "ωB97M-V in C-PCM": 47.3}, "energy_without_thermal_terms_by_ωB97M-V_kJ_per_mol": -36.7, "centre": "Si3", "centre's_charge": 1.89, "centre's_neighbours": [{"atoms": "Si3–O8", "group": "OH, which leaves", "length_ang": 1.638, "bond_order": 0.78, "charge": -0.91, "hydrogen_bonds_accepted": 0}, {"atoms": "Si3–O2", "group": "O(Si)", "length_ang": 1.655, "bond_order": 0.68, "charge": -1.0, "hydrogen_bonds_accepted": 1, "angle_from_the_leaving_atom": 118}, {"atoms": "Si3–O4", "group": "O(Si)", "length_ang": 1.672, "bond_order": 0.64, "charge": -1.02, "hydrogen_bonds_accepted": 0, "angle_from_the_leaving_atom": 99}, {"atoms": "Si3–O6", "group": "O(Si)", "length_ang": 1.641, "bond_order": 0.7, "charge": -1.01, "hydrogen_bonds_accepted": 0, "angle_from_the_leaving_atom": 119}, {"atoms": "Si3–F9", "group": "F", "length_ang": 2.202, "bond_order": 0.21, "charge": -0.64, "hydrogen_bonds_accepted": 2, "angle_from_the_leaving_atom": 83}]}, {"point": "intermediate 1", "what": "an adduct", "molecules": "Si₄H₁₀O₄F⁻ + NH₄⁺ + 3 H₂O", "free_energy_at_25_C_kJ_per_mol": {"ωB97M-V": 36.5, "PBE0-D3(BJ)": 40.6, "r²SCAN-D4": 34.8, "LC-ωPBE-D3(BJ)": 44.1, "ωB97M-V in C-PCM": 28.8}, "energy_without_thermal_terms_by_ωB97M-V_kJ_per_mol": -57.2, "centre": "Si3", "centre's_charge": 1.89, "centre's_neighbours": [{"atoms": "Si3–O8", "group": "OH, which leaves", "length_ang": 1.685, "bond_order": 0.69, "charge": -0.87, "hydrogen_bonds_accepted": 1}, {"atoms": "Si3–O2", "group": "O(Si)", "length_ang": 1.669, "bond_order": 0.66, "charge": -1.01, "hydrogen_bonds_accepted": 0, "angle_from_the_leaving_atom": 122}, {"atoms": "Si3–O4", "group": "O(Si)", "length_ang": 1.681, "bond_order": 0.65, "charge": -1.01, "hydrogen_bonds_accepted": 1, "angle_from_the_leaving_atom": 120}, {"atoms": "Si3–O6", "group": "O(Si)", "length_ang": 1.775, "bond_order": 0.52, "charge": -1.01, "hydrogen_bonds_accepted": 1, "angle_from_the_leaving_atom": 91}, {"atoms": "Si3–F9", "group": "F", "length_ang": 1.723, "bond_order": 0.48, "charge": -0.64, "hydrogen_bonds_accepted": 0, "angle_from_the_leaving_atom": 87}]}, {"point": "saddle 2", "what": "Between the two ends of its descents, Si3–O8 breaks and H24 moves from N10 to O8.", "unstable_mode_per_cm": "134i", "that_mode_mostly_changes": ["Si3–O8"], "free_energy_at_25_C_kJ_per_mol": {"ωB97M-V": 69.9, "PBE0-D3(BJ)": 74.7, "r²SCAN-D4": 69.5, "LC-ωPBE-D3(BJ)": 81.6, "ωB97M-V in C-PCM": 59.9}, "energy_without_thermal_terms_by_ωB97M-V_kJ_per_mol": -2.8, "centre": "Si3", "centre's_charge": 1.95, "centre's_neighbours": [{"atoms": "Si3–O8", "group": "OH₂, which leaves", "length_ang": 2.316, "bond_order": 0.19, "charge": -0.73, "hydrogen_bonds_accepted": 1}, {"atoms": "Si3–O2", "group": "O(Si)", "length_ang": 1.621, "bond_order": 0.72, "charge": -1.01, "hydrogen_bonds_accepted": 0, "angle_from_the_leaving_atom": 80}, {"atoms": "Si3–O4", "group": "O(Si)", "length_ang": 1.626, "bond_order": 0.72, "charge": -1.01, "hydrogen_bonds_accepted": 0, "angle_from_the_leaving_atom": 79}, {"atoms": "Si3–O6", "group": "O(Si)", "length_ang": 1.618, "bond_order": 0.74, "charge": -1.01, "hydrogen_bonds_accepted": 0, "angle_from_the_leaving_atom": 85}, {"atoms": "Si3–F9", "group": "F", "length_ang": 1.655, "bond_order": 0.56, "charge": -0.61, "hydrogen_bonds_accepted": 0, "angle_from_the_leaving_atom": 176}], "other_imaginary_modes_counted_as_real_per_cm": ["6i"]}, {"point": "the products' complex", "molecules": "Si₄H₉O₃F + NH₃ + 4 H₂O", "free_energy_at_25_C_kJ_per_mol": {"ωB97M-V": 54.2, "PBE0-D3(BJ)": 56.9, "r²SCAN-D4": 54.8, "LC-ωPBE-D3(BJ)": 64.6, "ωB97M-V in C-PCM": 46.4}, "energy_without_thermal_terms_by_ωB97M-V_kJ_per_mol": -22.7, "centre": "Si3", "centre's_charge": 2.0, "centre's_neighbours": [{"atoms": "Si3–O8", "group": "OH₂, which leaves", "length_ang": 3.169, "bond_order": 0, "charge": -0.76, "hydrogen_bonds_accepted": 1}, {"atoms": "Si3–O2", "group": "O(Si)", "length_ang": 1.604, "bond_order": 0.75, "charge": -1.01, "hydrogen_bonds_accepted": 0}, {"atoms": "Si3–O4", "group": "O(Si)", "length_ang": 1.607, "bond_order": 0.75, "charge": -1.01, "hydrogen_bonds_accepted": 0}, {"atoms": "Si3–O6", "group": "O(Si)", "length_ang": 1.608, "bond_order": 0.75, "charge": -1.01, "hydrogen_bonds_accepted": 0}, {"atoms": "Si3–F9", "group": "F", "length_ang": 1.612, "bond_order": 0.62, "charge": -0.58, "hydrogen_bonds_accepted": 0}]}], "barrier": {"at_25_C_kJ_per_mol": {"ωB97M-V": 69.9, "PBE0-D3(BJ)": 74.7, "r²SCAN-D4": 69.5, "LC-ωPBE-D3(BJ)": 81.6, "ωB97M-V in C-PCM": 59.9}, "range_over_the_methods_kJ_per_mol": 21.7, "that_range_as_percent_of_ωB97M-V's_barrier": 31, "by_ωB97M-V_it_runs": "from the separate reactants to saddle 2", "its_parts_by_ωB97M-V_kJ_per_mol": {"energy_in_a_vacuum": -129.2, "the_continuum": 126.3, "zero_point_energy": 9.5, "thermal_enthalpy": -4.3, "minus_T_times_entropy": 67.6}, "the_same_rise_by_the_structures'_B3LYP-D4_kJ_per_mol": 83.4}, "rates": [{"celsius": 25, "barrier_by_ωB97M-V_kJ_per_mol": 69.9, "log10_of_the_rate_per_second_with_1_mol_per_L_of_etchant_with_its_parts_together": {"ωB97M-V": 0.5, "PBE0-D3(BJ)": -0.3, "r²SCAN-D4": 0.6, "LC-ωPBE-D3(BJ)": -1.5, "ωB97M-V in C-PCM": 2.3}}, {"celsius": 80, "barrier_by_ωB97M-V_kJ_per_mol": 81.7, "log10_of_the_rate_per_second_with_1_mol_per_L_of_etchant_with_its_parts_together": {"ωB97M-V": 0.8, "PBE0-D3(BJ)": 0.1, "r²SCAN-D4": 0.8, "LC-ωPBE-D3(BJ)": -0.9, "ωB97M-V in C-PCM": 2.3}}], "net_reaction": {"about": "That bond's reaction with the neutral reagent, between separate molecules in the continuum with no explicit water, each at 1 mol/L but for water, which is pure. Against eight measured equilibria, ωB97M-V's net reactions are 28 kJ/mol (109%) too favourable for the four in which HF replaces a borate's OH, and 6 (47%) off on average for the rest. Against the NBS tables (Wagman et al., J. Phys. Chem. Ref. Data 11, Suppl. 2, 1982), ωB97M-V in SMD hydrates a lone HF 14 kJ/mol (43%) too weakly, and a water 4 kJ/mol (16%) too strongly, which by itself makes the side with HF too high.", "smiles": "F + O[Si](O[SiH3])(O[SiH3])O[SiH3] >> F[Si](O[SiH3])(O[SiH3])O[SiH3] + O", "free_energy_at_25_C_kJ_per_mol": {"ωB97M-V": -32.2, "PBE0-D3(BJ)": -30.5, "r²SCAN-D4": -34.5, "LC-ωPBE-D3(BJ)": -30.3, "CCSD(T)": -33.7, "ωB97M-V in C-PCM": -30.3}, "energy_without_thermal_terms_by_ωB97M-V_kJ_per_mol": -39.8}, "other_saddles_or_held_points": {"about": "These are the structures' own B3LYP-D4 energies, with no thermal terms, above the reactants' complex. None is on the paths above.", "list": [{"between": ["the products' complex", "an adduct"], "is_a_saddle": true, "energy_kJ_per_mol": 71.0, "changing_bonds_ang": ["Si–O 2.27"]}, {"between": ["intermediate 1", "an adduct"], "is_a_saddle": true, "energy_kJ_per_mol": 96.3, "changing_bonds_ang": ["N–H 2.92"]}]}, "starts_in_the_search": 9179, "series": ["Si–OH, with OH or OSiH₃ on the centre, in which what changes is the number of OSiH₃ groups on the centre", "Si(OSiH₃)₃–OH with each etchant"], "structures_ang": {"the separate cluster": ["O -2.136 1.673 -0.412", "Si -0.853 0.694 -0.181", "O -0.679 -0.334 -1.424", "Si -0.400 -1.881 -1.924", "O -1.164 -0.119 1.180", "Si -0.639 -0.753 2.608", "O 0.509 1.562 -0.025", "Si 2.131 1.660 -0.311", "H -2.162 2.243 -1.194", "H -0.120 -2.741 -0.749", "H 0.766 -1.879 -2.837", "H -1.598 -2.378 -2.639", "H -0.802 -2.225 2.562", "H 0.788 -0.408 2.813", "H -1.459 -0.191 3.706", "H 2.403 2.894 -1.083", "H 2.575 0.473 -1.080", "H 2.839 1.712 0.989"], "the reactants' complex": ["Si -0.896 -2.601 -2.186", "O -0.455 -1.333 -1.207", "Si -1.053 0.138 -0.788", "O -0.928 0.267 0.828", "Si -1.539 -0.345 2.237", "O -2.612 0.141 -1.242", "Si -4.008 0.989 -1.456", "O -0.288 1.345 -1.526", "F 1.992 2.086 -0.831", "N 1.578 2.116 1.779", "O 3.566 0.052 -1.170", "O 2.041 -1.771 0.178", "O 1.944 -0.544 2.595", "H -1.174 -2.106 -3.554", "H -2.104 -3.260 -1.637", "H 0.240 -3.547 -2.201", "H -1.049 0.499 3.347", "H -1.096 -1.747 2.418", "H -3.021 -0.302 2.187", "H -3.827 1.990 -2.535", "H -4.374 1.679 -0.196", "H -5.067 0.027 -1.832", "H 0.646 1.640 -1.252", "H 1.767 2.142 0.736", "H 1.724 1.140 2.136", "H 2.210 2.758 2.266", "H 0.612 2.405 1.958", "H 3.628 -0.123 -2.120", "H 2.982 0.857 -1.087", "H 1.164 -1.693 -0.244", "H 2.616 -1.158 -0.347", "H 2.799 -0.710 3.019", "H 1.983 -1.032 1.730"], "saddle 1": ["Si -1.127 -2.315 -0.183", "O -0.691 -0.940 0.638", "Si 0.742 -0.150 0.884", "O 0.296 0.787 2.194", "Si -0.431 0.702 3.653", "O 1.082 1.057 -0.174", "Si 1.013 2.702 -0.117", "O 1.976 -0.978 1.575", "F 1.256 -1.355 -0.886", "N 0.406 0.096 -2.942", "O -1.910 1.493 -2.146", "O 3.220 -2.866 -0.157", "O -2.698 1.016 0.453", "H -0.226 -3.452 0.106", "H -2.475 -2.646 0.347", "H -1.265 -2.089 -1.638", "H -1.649 -0.146 3.599", "H 0.491 0.136 4.672", "H -0.816 2.074 4.065", "H -0.335 3.179 0.268", "H 2.014 3.237 0.839", "H 1.332 3.189 -1.480", "H 2.458 -1.647 1.047", "H 0.168 -0.500 -3.741", "H 0.778 -0.490 -2.148", "H -0.446 0.619 -2.629", "H 1.123 0.767 -3.234", "H -1.806 2.452 -2.233", "H -2.218 1.351 -1.217", "H 2.911 -3.765 0.029", "H 2.470 -2.427 -0.633", "H -2.067 0.296 0.665", "H -3.575 0.612 0.526"], "intermediate 1": ["Si -2.818 -0.753 -2.802", "O -1.560 0.026 -2.088", "Si -0.799 -0.056 -0.605", "O 0.467 -1.144 -0.404", "Si 1.975 -1.208 -1.071", "O 0.326 1.227 -1.095", "Si 0.327 2.149 -2.453", "O -1.326 0.857 0.709", "F -1.891 -1.281 -0.081", "N 0.309 -1.846 2.394", "O 1.843 2.124 0.995", "O 2.296 0.096 2.784", "O -1.987 -0.309 3.075", "H -4.088 -0.532 -2.065", "H -2.956 -0.188 -4.167", "H -2.566 -2.211 -2.913", "H 1.923 -0.969 -2.533", "H 2.912 -0.247 -0.447", "H 2.479 -2.582 -0.826", "H 1.448 3.115 -2.309", "H 0.562 1.359 -3.687", "H -0.929 2.926 -2.613", "H 2.129 0.832 2.141", "H 0.480 -2.760 2.823", "H -0.591 -1.443 2.736", "H -0.906 1.726 0.781", "H 1.081 -1.176 2.625", "H 2.690 2.439 0.647", "H 1.344 1.804 0.203", "H 0.269 -1.930 1.365", "H 2.271 0.515 3.657", "H -1.855 0.160 2.213", "H -2.862 -0.720 3.009"], "saddle 2": ["Si 1.816 -2.626 -0.431", "O 1.242 -1.235 0.227", "Si 1.504 0.336 0.523", "O 1.338 1.408 -0.689", "Si 2.224 2.166 -1.853", "O 1.191 0.856 2.022", "Si 0.058 1.075 3.197", "O -0.796 0.340 0.250", "F 3.156 0.320 0.610", "N -2.165 2.664 0.291", "O -0.916 -0.545 -2.339", "O -1.996 -2.901 -1.427", "O -2.136 -1.890 1.128", "H 0.948 -3.735 0.027", "H 1.773 -2.535 -1.910", "H 3.211 -2.870 0.007", "H 3.171 3.126 -1.237", "H 1.275 2.894 -2.726", "H 2.978 1.170 -2.652", "H -0.787 2.250 2.892", "H -0.788 -0.131 3.343", "H 0.794 1.316 4.460", "H -1.316 -0.395 0.656", "H -1.338 1.199 0.292", "H -2.872 2.716 1.029", "H -1.522 3.444 0.449", "H -2.646 2.853 -0.591", "H -0.808 -0.159 -1.433", "H -0.018 -0.609 -2.696", "H -1.376 -3.635 -1.551", "H -1.559 -2.116 -1.844", "H -2.084 -2.356 0.257", "H -1.558 -2.395 1.720"], "the products' complex": ["Si 1.558 -2.066 -0.880", "O 1.389 -0.582 -0.186", "Si 1.860 0.891 0.240", "O 1.767 1.963 -0.953", "Si 0.968 2.596 -2.253", "O 1.135 1.382 1.589", "Si 0.046 2.412 2.289", "O -1.217 1.077 -0.492", "F 3.426 0.787 0.604", "N 0.106 -1.608 2.804", "O -1.591 -0.593 -2.625", "O -2.368 -2.673 -1.003", "O -1.994 -0.901 1.161", "H 0.622 -2.998 -0.215", "H 1.241 -1.969 -2.323", "H 2.953 -2.536 -0.702", "H -0.136 3.471 -1.805", "H 0.460 1.510 -3.119", "H 1.960 3.403 -3.003", "H -0.264 3.528 1.369", "H -1.183 1.670 2.638", "H 0.675 2.938 3.523", "H -1.514 0.395 0.172", "H -1.885 1.777 -0.457", "H 0.797 -0.854 2.787", "H -0.148 -1.755 3.783", "H 0.588 -2.455 2.496", "H -0.748 -0.704 -3.090", "H -1.409 0.075 -1.916", "H -1.706 -3.379 -1.025", "H -2.047 -2.000 -1.654", "H -1.233 -1.189 1.751", "H -2.108 -1.613 0.494"]}, "run_times": ["search by a learned potential (OrbMol-v2) plus a model of solvation (33 atoms): 1,610 s on 32 vCPUs (Intel Xeon).", "convergence of saddles, with the descents to their ends, by B3LYP-D4 in C-PCM water, in PySCF, 4 runs (33 atoms): 1,148 to 2,660 s each on 16 vCPUs (AMD EPYC, Intel Xeon).", "relaxation of the lowest candidates by B3LYP-D4 in C-PCM water, in PySCF, 3 runs (33 atoms): 594 to 773 s each on 16 vCPUs (AMD EPYC, Intel Xeon).", "vibrations by B3LYP-D4 in C-PCM water, in PySCF, 5 runs (33 atoms): 1,004 to 1,244 s each on 32 vCPUs (AMD EPYC, Intel Xeon).", "def2-TZVPD single points in PySCF, in four functionals in SMD water, and in ωB97M-V also in C-PCM and a vacuum, 7 runs (33 atoms): 821 to 1,035 s each on 8 vCPUs (AMD EPYC, Intel Xeon).", "search by a learned potential (OrbMol-v2) plus a model of solvation, 3 runs (15 to 18 atoms): 192 to 397 s each on 16 vCPUs (AMD EPYC).", "relaxation of the lowest candidates by B3LYP-D4 in C-PCM water, in PySCF, 2 runs (17 to 18 atoms): 213 to 395 s each on 8 vCPUs (AMD EPYC).", "vibrations by B3LYP-D4 in C-PCM water, in PySCF, 2 runs (17 to 18 atoms): 227 to 315 s each on 16 vCPUs (AMD EPYC).", "relaxation of the lowest candidates by B3LYP-D4 in C-PCM water, in PySCF, 3 runs (2 to 15 atoms): 12 to 152 s each on 4 vCPUs (AMD EPYC).", "vibrations by B3LYP-D4 in C-PCM water, in PySCF, 3 runs (2 to 15 atoms): 7 to 250 s each on 4 vCPUs (AMD EPYC).", "search by a learned potential (OrbMol-v2) plus a model of solvation, 2 runs (2 to 3 atoms): 10 to 11 s each on 4 vCPUs (AMD EPYC).", "def2-TZVPD single points in PySCF, in four functionals in SMD water, and in ωB97M-V also in C-PCM and a vacuum, 5 runs (2 to 18 atoms): 11 to 286 s each on 4 vCPUs (AMD EPYC)."]}